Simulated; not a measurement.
{"formula": "Ag2ScInO4", "space_group": "P-3m1", "property": "point defect", "of": {"defect": "F on O's site", "site": ["O", "2d", "1/3", "2/3", 0.0805]}, "method": {"name": "HSE06 supercell at one k-point, with the atoms held where r²SCAN left them after a search in PBEsol, and corrected for its size", "program": "VASP 6.6.1, with our DFT code for the band gap and the permittivities, and pydefect 0.10.1 for the correction"}, "notes": ["Charges from +1 to −1 were calculated, in a supercell of 72 atoms whose images lie 9.7 Å apart. There, at one mean-value k-point, away from Γ, VASP relaxed eleven defect structures with PBEsol, and then, with r²SCAN, the best at each charge that the defect held. A relaxation stops, often at its first step in the second functional, once it is predicted to gain under 4 meV more in the first or 8 meV in the second, and that gain is counted. One that runs out of steps may have up to 50 meV left. The size correction (after Kumagai and Oba) uses a static permittivity of 7.9 to 11.8 by axis. Of two sites it is on the one that is lowest at a charge of +1, by 0.34 eV in PBEsol. Its other charges were started only there, and on another site its levels may differ.", "Only the nearest neighbours are listed, so longer bonds may be left out.", "A shallow level's depth isn't the hybrid's own, since the model takes its mass and permittivity from the study in r²SCAN.", "The remaining notes are on the crystal's structure and ground state.", "r²SCAN puts Cu's and Ag's filled d levels too high, so such a compound's gap is typically 0.8 to 1.5 eV too narrow, and can close."], "caution": "Some of these results are doubtful; see the notes after them.", "structure": {"cell": {"a": 3.243, "c": 12.524}, "sites": [["Ag", "2d", "1/3", "2/3", 0.246], ["Sc", "1a", 0, 0, 0], ["In", "1b", 0, 0, 0.5], ["O", "2d", "1/3", "2/3", 0.0805], ["O", "2d", "1/3", "2/3", 0.4126]], "relaxed_in": "r²SCAN", "starting_structure": "a calculated one from the Open Quantum Materials Database"}, "values": {"host_band_gap_eV": 2.18, "stable_charges": [1, 0], "transition_levels": [{"charges": "+1/0", "above_valence_band_eV": 2.13, "below_conduction_band_eV": 0.05, "kind": "shallow donor"}]}, "ground_state": {"method": "r²SCAN", "program": "our DFT code", "energy_above_hull_meV_per_atom": 3, "magnetic_order": "none"}, "notes_on_the_results": {"notes": ["VASP then ran HSE06 on two of the defect's structures and on the perfect cell, with the atoms held. Those are the states that were stable in r²SCAN or might become so, and the hybrid hasn't tested any other charge. The valence-band top is the perfect cell's highest level, moved by r²SCAN's step from its k-point to the true top, and the gap of 2.2 eV is HSE06's by our DFT code.", "As the Fermi level rises through the gap, the defect's charge goes from +1 to 0. (+1/0) is shallow: no deeper state of its electron was found, and a hydrogen-like model with a calculated band mass of 0.4 free-electron masses binds it by roughly 0.052 eV. No negative state was found to be stable in the gap.", "Counting from the valence-band top, the study from r²SCAN's energies, in the same gap, has (+1/0) shallow, about 0.052 eV from the conduction-band bottom by a hydrogen-like model.", "At a charge of +1, it has 1 Ag at 2.17 Å and 3 Sc at 2.28 Å, where O had 1 Ag at 2.07 Å and 3 Sc at 2.13 Å.", "In HSE06 some of the charge is in a band at a charge of 0, so that state is left out.", "At a charge of −1 the extra electrons spread widely from each of the search's usual starting structures that settled in PBEsol, whose conduction band lies too low. So four distorted starting structures were relaxed again at a k-point where that band lies 0.80 eV higher. None gave a settled structure with those electrons localised in the gap. A DX centre isn't ruled out.", "These further numbers aren't settled. A state at a charge of 0 isn't counted, since some of the charge is in a band. If it is counted, then by HSE06's own states, at +1 and 0, (+1/0) lies 0.28 eV inside the conduction band. The energy of so spread an electron depends on the cell. At its one k-point, the perfect crystal's lowest empty level lies 0.58 eV above the conduction-band bottom, and the electron gains up to 0.13 eV by exchange with itself."], "on_the_method": {"known_error": "Twenty donors' levels were 0.13 eV from measured ones on average, but the eight deeper than 0.1 eV were 0.3 off and the worst 1.2."}}, "run_times": {"this_property": ["Our DFT code, r²SCAN single point (8 atoms, 98 k-points): 7 s on 4 vCPUs (Intel Xeon).", "Our DFT code, HSE06 single point with band energies (8 atoms, 225 k-points, bands at 2 k-points): 63 s on 16 vCPUs (AMD EPYC).", "Our DFT code, r²SCAN single point with band energies (8 atoms, 225 k-points, bands at 4 k-points): 7 s on 4 vCPUs (Intel Xeon).", "Our DFT code, r²SCAN DFPT Γ-point phonons, permittivity and Born charges with their ground state (8 atoms, 225 k-points, further k-points of its own for the field's response): 25 s on 16 vCPUs (AMD EPYC).", "pydefect, finite-size charge corrections, 11 runs: 2 to 4 s each on 4 vCPUs, summing to 28 s.", "Its runs, timed or not, include those on the perfect crystal, and the semilocal search for the defect's structures."]}}